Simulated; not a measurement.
{"formula": "Bi3AuSe2", "space_group": "P-3m1", "property": "optical response and colour of a metal", "method": {"name": "r²SCAN+rVV10", "program": "dft", "known_error": "In our tests on 21 metals, its reflectance near 633 nm missed the measured one by 4 percentage points in the median, but by 19 to 28 in copper, TiN and AuAl₂, and in an earlier test by 38 in VN."}, "notes": ["The spectrum is that of independent particles, without local fields or spin–orbit coupling. The free electrons' damping isn't calculated, but taken as 0.1 eV. The transitions between bands are smeared by 0.1 eV, and their lifetimes, which would smooth peaks and dips, are left out.", "A reflectance is a flat surface's at normal incidence, and the colour is that of its mirror reflection in daylight. They and ε are means over polarisations. The film is free-standing and has that mean ε, and the sunlight is AM1.5G. The sphere is far smaller than the wavelength, and a value for a range is a mean over photon energy.", "Local fields would change ε most for light polarised perpendicular to its layers.", "The lowest plasmon is taken as the first energy at which ε₁ rises through zero with an ε₂ under 2, or under 5 if that zero is sharp. The strongest peak of energy loss can lie far higher."], "caution": "The crystal's structure or ground state is in some doubt; see the notes after the results.", "values": {"unscreened_plasma_energy_of_free_electrons_eV": 3.17, "least_unscreened_plasma_energy_over_polarisations_eV": 1.5, "polarisation_of_plasmon_and_onset": "across c", "lowest_plasmon_eV": 7.69, "interband_onset_eV": null, "reflectance_percent": {"450 nm": 69, "550 nm": 71, "633 nm": 69, "650 nm": 68}, "permittivity_at_633_nm": {"ε1": -12, "ε2": 42}, "interband_ε2": {"0.5 eV": 34, "0.75 eV": 38, "1 eV": 92, "1.25 eV": 51, "1.5 eV": 36, "2 eV": 40, "3 eV": 13, "5 eV": 3.7}, "plasmonic_quality_−ε1/ε2_at_633_nm": 0.29, "colour_CIELAB": {"L*": 87, "a*": -1, "b*": 2, "C*": 2}, "sunlight_absorbed_by_an_opaque_piece_percent": 32, "daylight_through_a_10_nm_film_percent": 13, "width_of_hyperbolic_range_eV": 0.0, "absorption_of_a_small_sphere_in_water_um2_per_um3": {"400 to 700 nm": 11, "700 to 1350 nm": 3.0}, "mean_interband_ε2_from_800_to_2500_nm": 52}, "structure": {"cell": {"a": 4.134, "c": 22.514}, "sites": [["Bi", "2c", 0, 0, 0.1307], ["Bi", "2d", "1/3", "2/3", 0.3057], ["Bi", "2d", "1/3", "2/3", 0.5546], ["Au", "2c", 0, 0, 0.3762], ["Se", "2d", "1/3", "2/3", 0.0607], ["Se", "2d", "1/3", "2/3", 0.7842]], "relaxed_in": "r²SCAN+rVV10", "starting_structure": "a calculated one, made by putting other elements into a structure from the Materials Project or the Crystallography Open Database and relaxing it with the learned potential PET-OMat"}, "ground_state": {"method": "r²SCAN+rVV10", "program": "dft", "energy_above_hull_meV_per_atom": 43, "magnetic_order": "none"}, "notes_on_the_results": {"notes": ["The free electrons' plasma energy is 3.17 eV (3.7 across c and 1.5 along c). The plasmon is given for light polarised across c, where the crystal conducts best. That polarisation's ε₁ first rises through zero at 0.48 eV, but with an ε₂ of 55 that is too damped to count as a plasmon. The lowest zero that is sharp, or has little loss, is the plasmon at 7.69 eV. By axis, the lowest plasmons are: 7.69 eV (a zero at 0.48 eV is too damped) across c and none under 8 eV (a zero at 0.16 eV is too damped) along c.", "Up to 8 eV, the mean ε₂ of the transitions between bands has a local peak of 92 at 1.0 eV. For light polarised across c, the ε₂ of the transitions between bands is already over 1 at 0.3 eV, the lowest energy that is looked at, so no onset is given. A clear window, in which it stays under 1 just above the plasmon, is looked for only where the plasmon lies under 5 eV.", "At 633 nm, depending on the polarisation, it reflects 67% across c and 74% along c, a contrast of 7 points.", "The absorption of a small sphere of it in water has no strong, clear peak between 0.5 and 5 eV, but rises to 142 μm² per μm³ by 5 eV. The sphere's plasmon needs ε₁ near −3.5 and a small ε₂.", "From 1.05 eV to 1.55 eV, ε₁ is negative for one polarisation and positive for another, and that is the widest of several such stretches. But to count as hyperbolic it has to be larger in size than ε₂ in both, and no such range is 0.05 eV wide. Within that stretch it comes nearest at 1.43 eV, where ε is −10 + 29i across c and 17 + 49i along c.", "The remaining notes are on the crystal's structure and ground state.", "The crystal's relaxation moved far from the starting structure.", "Spin–orbit coupling takes the ground state's density of states at the Fermi level from 0.40 to 0.52 per eV per atom."]}, "run_times": {"this_property": ["r²SCAN+rVV10 single point with independent-particle optics (12 atoms, 225 k-points, 189 bands, k·p interpolation between the k-points): 51 s on 16 vCPUs (Intel Xeon)."]}}